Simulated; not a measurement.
{"formula": "Ti3SiC2", "space_group": "P6_3/mmc", "property": "relaxed structure and ground state", "method": {"name": "r²SCAN+D4", "program": "dft", "in_general": "The crystal is relaxed with density functional theory in a plane-wave PAW code, using r²SCAN+D4, with spin. That is r²SCAN, a meta-GGA functional, with the D4 correction for dispersion forces. DFT starts from a learned potential's guess (PET-MAD or PET-OMat) where that lies near the starting structure, and from the starting structure too where the guess goes far. A few collinear magnetic orders are tried wherever a moment survives, and the relaxation keeps the starting symmetry unless such an order lowers it. All this is at 0 K, for perfectly ordered crystals, without zero-point energy, spin–orbit coupling or a Hubbard U. D4 adds an attraction between pairs of atoms, whose strength goes by their elements, their numbers of neighbours and their estimated charges, and a term for triples. For many elements the pairs' strength can change abruptly with the number of neighbours, which put steps of up to 40 meV per atom in the energies of their measured crystals as we scaled the cells. Such steps turned up with Be, Na, Mg, K, Ca, Cr, Mn, Fe, Co, Ni, Rb, Sr, Tc, Ru, Pd, In, Sn, Cs, Ba, Eu, Re, Os, Tl and Pb, though seldom with some of them. Smaller ones, of up to about 7 meV per atom, also turned up with some of the other elements, most often Mo and W."}, "values": {"volume_Å3_per_atom": 11.92, "density_g_per_cm3": 4.54, "formation_energy_eV_per_atom": -0.955, "band_gap_eV": 0.0, "magnetic_order": "none"}, "structure": {"cell": {"a": 3.06, "c": 17.638}, "sites": [["Ti", "2a", 0, 0, 0], ["Ti", "4f", "1/3", "2/3", 0.1351], ["Si", "2b", 0, 0, 0.25], ["C", "4f", "1/3", "2/3", 0.5725]], "relaxed_in": "r²SCAN+D4", "starting_structure": "a measured one from the Crystallography Open Database", "before_relaxation": {"space_group": "P6_3/mmc", "cell": {"a": 3.058, "c": 17.623}, "sites": [["Ti", "2a", 0, 0, 0], ["Ti", "4f", "1/3", "2/3", 0.1355], ["Si", "2b", 0, 0, 0.25], ["C", "4f", "1/3", "2/3", 0.5722]]}}, "measured": ["Measured at an unlisted temperature: a = 3.058 Å and c = 17.623 Å (Kisi et al., Journal of Physics and Chemistry of Solids, 1998; COD 9009647). The relaxed volume is 0.2% larger. In the measured cell, the relaxed fractional coordinates put every atom within 0.01 Å of its measured place."], "notes_on_the_results": {"notes": ["Relaxed Ti₃SiC₂: space group P6_3/mmc, 12 atoms in the primitive cell, 11.92 Å³ per atom, 4.54 g/cm³", "Neighbours: Ti1 has 6 C at 2.18 Å and 12 Ti (6 at 2.97 and 6 at 3.06 Å) [TiC₆ octahedron]. Ti2 has 3 C at 2.08 Å, 3 Si at 2.69 Å and 9 Ti (3 at 2.97 and 6 at 3.06 Å). Si has 6 Ti at 2.69 Å. C has 6 Ti (3 at 2.08 and 3 at 2.18 Å) [CTi₆ octahedron, angles 88 to 95°]. The shortest Si–Si distance is 3.06 Å.", "Formation energy: −0.955 eV per atom, from ω-Ti (space group P6/mmm; r²SCAN+D4 puts this form 18 meV per atom lower than hcp Ti), Si (space group Fd-3m) and graphite (space group P6_3/mmc).", "Magnetism: no moments. No lower state came from starting with parallel spins.", "Band gap (r²SCAN+D4): none, so it is a metal. The density of states at the Fermi level, averaged over about 0.1 eV, is 0.35 per eV per atom."]}, "run_times": {"this_calculation": ["r²SCAN+D4 single point, 5 runs (12 atoms): from 5 s (288 k-points, light settings) to 26 s (288 k-points, spin-polarised, light settings) on 4 vCPUs, summing to 69 s.", "r²SCAN+D4 relaxation (12 atoms, 432 k-points, 5 steps): 23 s on 16 vCPUs (AMD EPYC).", "r²SCAN+D4 single point with band energies (12 atoms, 507 k-points, bands at 153 k-points): 4 s on 16 vCPUs (AMD EPYC).", "Together these used 12 vCPU-minutes."]}}